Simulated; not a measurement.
{"formula": "TbPO4", "space_group": "I4_1/amd", "property": "point defect", "of": {"defect": "interstitial H"}, "method": {"name": "HSE06 supercell at one k-point, with the atoms held where r²SCAN left them after a search in PBEsol, and corrected for its size", "program": "VASP 6.6.1, with our DFT code for the band gap and the permittivities, and pydefect 0.10.1 for the correction", "known_error": "Hydrogen's levels were 0.09 eV from measured ones on average in eight semiconductors, though in wide gaps it came out deep where a shallow state is also seen."}, "notes": ["Charges from +1 to −1 were calculated, in a supercell of 72 atoms whose images lie 9.8 Å apart. There, at one mean-value k-point, away from Γ, VASP relaxed ten defect structures with PBEsol, and then, with r²SCAN, the best at each charge that the defect held. A relaxation stops, often at its first step in the second functional, once it is predicted to gain under 4 meV more in the first or 8 meV in the second, and that gain is counted. One that runs out of steps may have up to 50 meV left. The size correction (after Kumagai and Oba) uses a static permittivity of 8.1 to 9.1 by axis.", "Only its likeliest places were calculated, so a lower one may have been missed. Only the nearest neighbours are listed, so longer bonds may be left out.", "The remaining notes are on the crystal's structure and ground state.", "Tb is calculated as trivalent, with its 4f electrons held in the core, so their moment and levels are left out. Its PAW file is pslibrary's, regenerated with an added f projector that was set by agreement with VASP.", "Tb's filled 4f level can really lie above the anions' bands, and narrow the gap greatly.", "The gap in r²SCAN is usually too narrow, unless a real 4f level lies inside it."], "caution": "Some of these results are doubtful; see the notes after them.", "structure": {"origin_choice": 2, "cell": {"a": 6.925, "c": 6.044}, "sites": [["Tb", "4a", 0, 0.75, 0.125], ["P", "4b", 0, 0.25, 0.375], ["O", "16h", 0, 0.0757, 0.2164]], "relaxed_in": "r²SCAN", "starting_structure": "a measured one from the Crystallography Open Database"}, "values": {"host_band_gap_eV": 7.88, "stable_charges": [1, -1], "transition_levels": [{"charges": "+1/-1", "above_valence_band_eV": 4.83, "below_conduction_band_eV": 3.05}]}, "ground_state": {"method": "r²SCAN", "program": "our DFT code", "energy_above_hull_meV_per_atom": 0, "magnetic_order_without_4f_moments": "none"}, "notes_on_the_results": {"notes": ["VASP then ran HSE06 on three of the defect's structures and on the perfect cell, with the atoms held. Those are the states that were stable in r²SCAN or might become so, and the hybrid hasn't tested any other charge. The valence-band top is the perfect cell's highest level, moved by r²SCAN's step from its k-point to the true top, and the gap of 7.9 eV is HSE06's by our DFT code. The 4f electrons of Tb are held in the core, so any band edge, level or trapping that they would bring is left out.", "As the Fermi level rises through the gap, the defect's charge goes from +1 to −1. (+1/−1) lies 4.83 eV above the valence-band top and 3.05 eV below the conduction-band bottom. It takes more than one electron at once (negative U), and there the charge 0 lies 0.77 eV higher.", "Counting from the valence-band top, the study from r²SCAN's energies, in the same gap, has (+1/−1) at 4.75 eV.", "At a charge of +1, it has 1 O at 1.03 Å. At a charge of −1, it has 2 Tb at 2.08 Å and 4 O at 2.28 Å.", "HSE06 often makes so wide a gap too narrow, by a few tenths of an eV or, in the widest, by over 2 eV, so levels may lie further from one edge or both than is given, and one just inside the true gap may be missed.", "The remaining notes are on the crystal's structure and ground state.", "Only estimates put some other structures of this formula higher, so one may still be lower. They rest partly on a stored DFT result in VASP's r²SCAN, shifted by a fit to the scale of our DFT code's r²SCAN, and partly on a structure that a learned potential relaxed, and DFT didn't."]}, "run_times": {"this_property": ["Our DFT code, r²SCAN single point (12 atoms, 4×4×4 k-mesh): 8 s on 4 vCPUs (Intel Xeon).", "Our DFT code, HSE06 single point with band energies (12 atoms, 32 k-points, bands at 2 k-points): 18 s on 16 vCPUs (Intel Xeon).", "Our DFT code, r²SCAN single point with band energies (12 atoms, 5×5×5 k-mesh, bands at 4 k-points): 9 s on 4 vCPUs (Intel Xeon).", "Our DFT code, r²SCAN DFPT Γ-point phonons, permittivity and Born charges with their ground state (12 atoms, 4×4×4 k-mesh): 43 s on 16 vCPUs (AMD EPYC).", "pydefect, finite-size charge corrections, 12 runs: 2 to 3 s each on 4 vCPUs, summing to 28 s.", "Its runs, timed or not, include those on the perfect crystal, and the semilocal search for the defect's structures."]}}